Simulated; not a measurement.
{"formula": "Zr2N2Se", "space_group": "P6_3/mmc", "property": "phonon spectrum", "method": {"name": "harmonic phonons by finite displacements in r²SCAN", "program": "The DFT code for the forces and phonopy 4.13 for the interpolation, with our own scripts for the force constants and sums", "known_error": "In our tests of r²SCAN on insulators without moments, the highest optical frequency at Γ, without any longitudinal shift, was typically 1.3% from the measured one (91 crystals) and the entropy at 298 K 1.2% (62), with nine in ten within about 6 and 4%, but one soft polar mode was 30% too low."}, "notes": ["The force constants are from frozen waves at 8 distinct wavevectors, on a superlattice that is at least 14 Å across.", "The LO–TO splitting is from Born charges and ε∞ found by perturbation theory with r²SCAN.", "The optical frequencies at Γ are without the shift of the longitudinal modes.", "The sums over the modes are given whether or not the crystal survives to each temperature, and leave out anharmonicity and thermal expansion.", "An instability between the calculated wavevectors could be missed, as could a weak one to a uniform strain.", "The Debye temperature is that of a Debye spectrum with the same mean frequency, and can lie far from the usual one, which rests on the sound waves.", "The dispersion's lines are in the reciprocal axes of the conventional cell, and run from Γ up to the wave that doubles the primitive cell. A point with * is interpolated, which is least sure for the lowest branches, and can make a real mode imaginary. At ζ = 0 the longitudinal modes have their shift for that direction."], "caution": "The crystal's structure or ground state is in some doubt; see the notes after the results.", "structure": {"cell": {"a": 3.653, "c": 13.259}, "sites": [["Zr", "4f", "1/3", "2/3", 0.0982], ["N", "4f", "1/3", "2/3", 0.5658], ["Se", "2b", 0, 0, 0.25]], "relaxed_in": "r²SCAN", "starting_structure": "a calculated one from the Materials Project"}, "values": {"has_imaginary_modes": false, "highest_frequency_cm-1": 677, "optical_frequencies_at_gamma_cm-1": [72, 72, 113, 113, 140, 156, 156, 160, 160, 168, 176, 180, 180, 274, 287, 476, 476, 477, 477, 515, 561, 561, 563, 563, 570, 573, 646], "highest_longitudinal_frequency_at_gamma_cm-1": 658, "frequencies_at_zone_boundary_cm-1": {"A": [44, 44, 44, 44, 80, 80, 133, 133, 133, 133, 174, 174, 174, 174, 211, 211, 282, 282, 476, 476, 476, 476, 562, 562, 562, 562, 572, 572, 645, 645], "M": [129, 138, 145, 146, 148, 152, 156, 162, 169, 181, 193, 195, 196, 202, 277, 277, 284, 313, 398, 402, 436, 443, 460, 464, 559, 561, 635, 646, 675, 676], "L": [133, 133, 147, 147, 148, 148, 161, 161, 176, 176, 194, 194, 195, 195, 277, 277, 300, 300, 400, 400, 439, 439, 462, 462, 560, 560, 641, 641, 676, 676]}, "dispersion_cm-1": {"(ζ, 0, 0)": {"ζ = 0": [0, 0, 0, 72, 72, 113, 113, 140, 156, 160, 160, 168, 169, 176, 180, 180, 274, 287, 476, 476, 477, 515, 561, 561, 563, 563, 570, 573, 646, 658], "ζ = 1/4": [80, 94, 106, 114, 130, 132, 151, 158, 167, 173, 174, 177, 186, 186, 226, 243, 247, 269, 439, 440, 456, 463, 493, 527, 560, 562, 613, 638, 656, 676], "ζ = 1/2": [129, 138, 145, 146, 148, 152, 156, 162, 169, 181, 193, 195, 196, 202, 277, 277, 284, 313, 398, 402, 436, 443, 460, 464, 559, 561, 635, 646, 675, 676]}, "(ζ, ζ, 0)": {"ζ = 0": [0, 0, 0, 72, 72, 113, 113, 140, 156, 160, 160, 168, 169, 176, 180, 180, 274, 287, 476, 476, 477, 515, 561, 561, 563, 563, 570, 573, 646, 658], "ζ = 1/3*": [134, 152, 152, 165, 165, 167, 170, 170, 183, 183, 184, 212, 216, 244, 275, 275, 278, 278, 356, 357, 440, 440, 440, 440, 577, 578, 655, 655, 664, 664], "ζ = 1/2": [129, 138, 145, 146, 148, 152, 156, 162, 169, 181, 193, 195, 196, 202, 277, 277, 284, 313, 398, 402, 436, 443, 460, 464, 559, 561, 635, 646, 675, 676]}, "(0, 0, ζ)": {"ζ = 0": [0, 0, 0, 72, 72, 113, 113, 140, 156, 156, 160, 160, 168, 180, 180, 237, 274, 287, 476, 476, 477, 477, 561, 561, 563, 563, 570, 573, 644, 646], "ζ = 1/4*": [23, 23, 41, 63, 63, 116, 120, 120, 146, 146, 167, 167, 178, 178, 187, 230, 277, 286, 476, 476, 477, 477, 562, 562, 563, 563, 571, 573, 645, 646], "ζ = 1/2": [44, 44, 44, 44, 80, 80, 133, 133, 133, 133, 174, 174, 174, 174, 211, 211, 282, 282, 476, 476, 476, 476, 562, 562, 562, 562, 572, 572, 645, 645]}}, "density_of_states": {"bin_width_cm-1": 40, "percent_of_modes": [0, 2, 4, 17, 21, 4, 9, 2, 0, 2, 7, 7, 3, 1, 7, 3, 10]}, "mean_frequency_cm-1": 322, "mean_frequency_by_element_cm-1": {"Zr": 208, "N": 518, "Se": 160}, "debye_temperature_of_the_mean_frequency_K": 618, "widest_gap_cm-1": 43, "branch_groups": [{"branches": 18, "range_cm-1": [0, 313], "kinetic_energy_percent": {"Zr": 64, "Se": 33}}, {"branches": 12, "range_cm-1": [356, 677], "kinetic_energy_percent": {"N": 95}}], "zero_point_energy_meV_per_atom": 60.0, "vibrational_free_energy_meV_per_atom": {"50 K": 60, "100 K": 58, "200 K": 48, "298 K": 30, "600 K": -63, "1000 K": -243}, "vibrational_entropy_J_per_K_mol_atoms": {"50 K": 1.1, "100 K": 5.3, "200 K": 14.1, "298 K": 21.4, "600 K": 36.7, "1000 K": 49.0}, "isochoric_heat_capacity_J_per_K_mol_atoms": {"50 K": 3.1, "100 K": 9.3, "200 K": 16.3, "298 K": 19.9, "600 K": 23.4, "1000 K": 24.4}, "isochoric_specific_heat_at_298_K_J_per_g_K": 0.344, "mean_on_site_force_constant_N_per_m": {"Zr": 275, "N": 235, "Se": 127}, "rms_displacement_along_one_axis_at_298_K_Å": {"Zr": 0.059, "N": 0.069, "Se": 0.068}, "rms_displacement_along_one_axis_at_0_K_Å": {"Zr": 0.033, "N": 0.052, "Se": 0.038}, "rms_displacement_by_axis_at_298_K_Å": {"Zr": {"c": 0.059, "perpendicular to c": 0.059}, "N": {"c": 0.067, "perpendicular to c": 0.07}, "Se": {"c": 0.067, "perpendicular to c": 0.069}}}, "ground_state": {"method": "r²SCAN", "program": "dft", "energy_above_hull_meV_per_atom": 0, "magnetic_order": "none"}, "notes_on_the_results": {"notes": ["The zone's boundary is listed only where a wave doubles the cell. The softest mode there has 69% of its kinetic energy on Zr and 21% on Se, and moves the atoms mostly perpendicular to c.", "The remaining notes are on the crystal's structure and ground state.", "Learned potentials relaxed some other structures of this formula and put them higher, and DFT didn't calculate them, so one may still be lower.", "At its size, the gap in r²SCAN is typically 20 to 40% too narrow, by our tests, and can be under half the real one."]}, "run_times": {"this_property": ["r²SCAN single point (10 atoms, 576 k-points): 27 s on 4 vCPUs (Intel Xeon).", "r²SCAN single point, 9 runs: from 28 s (10 atoms, 576 k-points) to 62 s (20 atoms, 288 k-points) on 16 vCPUs (AMD EPYC), summing to 5.9 min.", "r²SCAN single point, 28 runs: from 37 s (20 atoms, 288 k-points) to 1.8 min (40 atoms, 144 k-points) on 16 vCPUs (AMD EPYC), summing to 36 min.", "r²SCAN DFPT permittivity and Born charges with their ground state (10 atoms, 128 k-points, further k-points of its own for the field's response): 12 s on 16 vCPUs (AMD EPYC).", "phonopy, phonon spectrum and thermal properties from given force constants (10 atoms): 2 s on 4 vCPUs (AMD EPYC).", "phonopy, phonon density of states from given force constants (10 atoms): 2 s on 4 vCPUs (AMD EPYC).", "phonopy, phonon dispersion from given force constants (10 atoms): 2 s on 4 vCPUs (AMD EPYC).", "Together these used 11 vCPU-hours."]}}